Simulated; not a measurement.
{"formula": "Co4ZnAl5", "space_group": "P4/mmm", "property": "optical response and colour of a metal", "method": {"name": "r²SCAN", "program": "dft", "known_error": "In our tests on 21 metals, its reflectance near 633 nm missed the measured one by 4 percentage points in the median, but by 19 to 28 in copper, TiN and AuAl₂, and in an earlier test by 38 in VN."}, "notes": ["The spectrum is that of independent particles, without local fields or spin–orbit coupling. The free electrons' damping isn't calculated, but taken as 0.1 eV. The transitions between bands are smeared by 0.1 eV, and their lifetimes, which would smooth peaks and dips, are left out.", "A reflectance is a flat surface's at normal incidence, and the colour is that of its mirror reflection in daylight. They and ε are means over polarisations. The film is free-standing and has that mean ε, and the sunlight is AM1.5G. The sphere is far smaller than the wavelength, and a value for a range is a mean over photon energy. The dip is the lowest clear local minimum from 390 to 750 nm, and its place is only rough.", "These are the figures of the magnetic order that is given, and can change much with that order. The plasma energy and colour can be far off if the moments are false.", "The lowest plasmon is taken as the first energy at which ε₁ rises through zero with an ε₂ under 2, or under 5 if that zero is sharp. The strongest peak of energy loss can lie far higher. Over 8 eV ε₁ often grazes zero, so the plasmon can be many eV wide, and another zero could have counted. Its energy hasn't been tested against measurement.", "The remaining notes are on the crystal's structure and ground state.", "r²SCAN puts the magnetic metals Cr, Fe and Co too low in energy beside many of their compounds, so one that has been made can seem unstable, most of all where that element is among its competing phases.", "r²SCAN can give a metal moments that are too large, or that the real one lacks, and can choose the wrong order."], "structure": {"cell": {"a": 2.883, "c": 14.505}, "sites": [["Co", "2g", 0, 0, 0.2088], ["Co", "2g", 0, 0, 0.4041], ["Zn", "1a", 0, 0, 0], ["Al", "1d", 0.5, 0.5, 0.5], ["Al", "2h", 0.5, 0.5, 0.1199], ["Al", "2h", 0.5, 0.5, 0.3087]], "relaxed_in": "r²SCAN", "starting_structure": "a calculated one from the Alexandria database"}, "values": {"unscreened_plasma_energy_of_free_electrons_eV": 3.74, "least_unscreened_plasma_energy_over_polarisations_eV": 2.11, "polarisation_of_plasmon_and_onset": "across c", "lowest_plasmon_eV": 19.2, "interband_onset_eV": null, "reflectance_percent": {"450 nm": 46, "550 nm": 54, "633 nm": 51, "650 nm": 52}, "permittivity_at_633_nm": {"ε1": 1.2, "ε2": 19}, "dip_in_reflectance": {"wavelength_nm": 610, "reflectance_percent": 51}, "interband_ε2": {"0.5 eV": 54, "0.75 eV": 47, "1 eV": 33, "1.25 eV": 31, "1.5 eV": 25, "2 eV": 18, "3 eV": 13, "5 eV": 11}, "colour_CIELAB": {"L*": 78, "a*": -5, "b*": 6, "C*": 8}, "sunlight_absorbed_by_an_opaque_piece_percent": 43, "daylight_through_a_10_nm_film_percent": 23, "width_of_hyperbolic_range_eV": 0.0, "absorption_of_a_small_sphere_in_water_um2_per_um3": {"400 to 700 nm": 16, "700 to 1350 nm": 5.2}, "mean_interband_ε2_from_800_to_2500_nm": 37}, "ground_state": {"method": "r²SCAN", "program": "dft", "energy_above_hull_meV_per_atom": 37, "magnetic_order": "antiferromagnetic"}, "notes_on_the_results": {"notes": ["The free electrons' plasma energy is 3.74 eV (4.3 across c and 2.1 along c). The plasmon is given for light polarised across c, where the crystal conducts best. That polarisation's ε₁ first rises through zero at 1.95 eV, but with an ε₂ of 15 that is too damped to count as a plasmon. The lowest zero that is sharp, or has little loss, is the plasmon at 19.20 eV.", "For light polarised across c, the ε₂ of the transitions between bands is already over 1 at 0.3 eV, the lowest energy that is looked at, so no onset is given. A clear window, in which it stays under 1 just above the plasmon, is looked for only where the plasmon lies under 5 eV.", "At 633 nm, depending on the polarisation, it reflects 49% across c and 55% along c, a contrast of 6 points.", "The absorption of a small sphere of it in water has no strong, clear peak between 0.5 and 5 eV, but rises to 42 μm² per μm³ by 5 eV. The sphere's plasmon needs ε₁ near −3.5 and a small ε₂.", "From 0.3 eV, the lowest energy that is looked at, to 1.94 eV, ε₁ is negative for one polarisation and positive for another, and that is the widest of several such stretches. But to count as hyperbolic it has to be larger in size than ε₂ in both, and no such range is 0.05 eV wide. Within that stretch it comes nearest at 0.64 eV, where ε is −21 + 54i across c and 18 + 51i along c."]}, "run_times": {"this_property": ["r²SCAN single point with independent-particle optics (10 atoms, 864 k-points, 432-point k-mesh for the optics, 109 bands, k·p interpolation between the k-points, spin-polarised): 66 s on 16 vCPUs (AMD EPYC)."]}}